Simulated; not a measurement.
{"material": "amorphous Zn₁O₀.₇₃N₀.₁₈ on 4H-SiC", "family": "amorphous insulators on GaN and silicon carbide", "design": {"channel": "4H-SiC", "host": "Zn", "guest": null, "share": 0.3, "nitrogen": 0.2}, "what": "one cell of amorphous Zn₁O₀.₇₃N₀.₁₈", "formula": "Zn77N14O56", "method": "Quenched from the melt with the learned potential PET-MAD, which also gave the vibrations, and relaxed with its cell in r²SCAN (our DFT code). The gap with vibrations is from one snapshot, so its difference from the gap at rest is noisy. A gap is at Γ. It passes over one filled level for every 20 anions, and up to as many empty ones that are spread over fewer than ten atoms. The optical permittivity is from r²SCAN in VASP.", "check_against_measurements": {"summary": "Barriers for holes were compared with 18 photoemission values from three groups, mostly of simple oxides on GaN. A change of insulator within one group's values was 0.63 eV off, against 1.03 eV for predicting no change, but among the metal oxides alone it was hardly better than predicting no change. Barriers for electrons failed the same check (1.6 eV off, no better than no change), and oxynitrides, the interface's own dipole and the other properties are unchecked.", "properties": {"barrier for holes": {"bar": "missed, with an error in a change of 0.63 eV, where 0.5 was allowed and predicting no change gives 1.03", "least_change_taken_as_resolved": "0.65 eV"}}, "failed": {"barrier for electrons": "an error in a change of 1.63 eV, against a bar of 0.50 and 1.60 for predicting no change"}}, "known_limit": "Against 12 measured cases on GaN and SiC, ten of this method's conduction edges were within about 0.8 eV, as often high as low. MgO's was about 3 eV too low, and that of an oxide of Al and Ti 1.5 eV too high. So a change in the barrier for electrons between insulators was no better than predicting none.", "caveats": ["By our own rule, a cell is partly crystallised if its cations' strongest Bragg peak is over half a perfect crystal's. Glassy ones have 0.15 to 0.4 of it, and some lie between.", "The hybrid's gaps of these glasses can miss those of real films by about 2 eV either way. Silica's is 9.9 eV against a measured 8.9 (Afanas'ev and Stesmans, 2000), and MgO's barriers on GaN are 2.3 eV for holes and 0.1 for electrons, against a measured 1.2 and 2.8 (Supardan and colleagues, 2019)."], "quench_ps": 15.3, "partly_crystallised": false, "density_g_cm3": 5.072, "optical_permittivity_zz": 4.569, "gap_ev": {"r2scan": 0.867, "hse06": 1.882, "dielectric_dependent_pbe0": 2.335, "dielectric_dependent_pbe0_with_vibrations": 2.071}, "cations": {"Zn": {"anions_around": 3.649, "median_bond_angstrom": 1.979}}, "largest_force_left_ev_angstrom": 0.024, "structure_from_learned_potential": {"lattice_angstrom": [[12.611, 0.0, 0.0], [0.0, 12.611, 0.0], [0.0, 0.0, 12.611]], "sites_fractional": [["N", 0.4054, 0.6002, 0.1229], ["O", 0.2595, 0.5632, 0.3375], ["Zn", 0.3449, 0.0938, 0.8956], ["O", 0.6567, 0.2807, 0.0279], ["Zn", 0.1482, 0.7606, 0.6598], ["O", 0.2733, 0.3779, 0.9846], ["O", 0.0382, 0.5773, 0.3695], ["O", 0.2096, 0.7009, 0.9582], ["Zn", 0.333, 0.6667, 0.2557], ["O", 0.4313, 0.3551, 0.3971], ["Zn", 0.4267, 0.2933, 0.2556], ["Zn", 0.2845, 0.9305, 0.0869], ["O", 0.8095, 0.4713, 0.0628], ["Zn", 0.7772, 0.4606, 0.58], ["O", 0.5797, 0.8057, 0.2576], ["Zn", 0.2587, 0.5132, 0.665], ["Zn", 0.3292, 0.7878, 0.4954], ["O", 0.5818, 0.601, 0.6723], ["O", 0.1634, 0.3514, 0.3577], ["O", 0.1906, 0.0781, 0.2393], ["Zn", 0.3356, 0.9254, 0.6894], ["Zn", 0.5027, 0.5014, 0.0474], ["Zn", 0.55, 0.7298, 0.3926], ["Zn", 0.886, 0.9632, 0.9732], ["O", 0.5792, 0.5842, 0.3287], ["Zn", 0.5751, 0.6906, 0.9298], ["O", 0.9376, 0.5562, 0.8711], ["Zn", 0.6179, 0.1352, 0.3382], ["Zn", 0.7263, 0.5533, 0.3363], ["N", 0.184, 0.7493, 0.5152], ["N", 0.4822, 0.2019, 0.6182], ["Zn", 0.9262, 0.2858, 0.6057], ["Zn", 0.0871, 0.571, 0.8024], ["N", 0.6087, 0.5292, 0.9415], ["Zn", 0.927, 0.5598, 0.0204], ["Zn", 0.5693, 0.3221, 0.6374], ["O", 0.1622, 0.4536, 0.763], ["Zn", 0.1302, 0.6284, 0.0612], ["Zn", 0.2954, 0.4919, 0.0949], ["Zn", 0.3761, 0.2853, 0.0435], ["O", 0.6263, 0.0035, 0.0206], ["O", 0.8722, 0.3642, 0.4769], ["O", 0.7934, 0.5821, 0.4834], ["Zn", 0.5617, 0.441, 0.394], ["N", 0.0544, 0.7104, 0.764], ["Zn", 0.1123, 0.0119, 0.9115], ["O", 0.8269, 0.7493, 0.2885], ["Zn", 0.8818, 0.8567, 0.603], ["Zn", 0.8325, 0.1371, 0.3164], ["O", 0.813, 0.9825, 0.84], ["Zn", 0.7972, 0.7346, 0.4413], ["Zn", 0.929, 0.4074, 0.8309], ["Zn", 0.493, 0.8932, 0.8561], ["Zn", 0.3565, 0.0951, 0.2585], ["Zn", 0.1392, 0.1537, 0.7053], ["O", 0.8287, 0.2996, 0.8971], ["O", 0.3367, 0.1293, 0.4052], ["O", 0.6531, 0.7659, 0.4965], ["O", 0.8229, 0.1814, 0.6623], ["O", 0.2572, 0.0547, 0.6359], ["O", 0.0875, 0.236, 0.1287], ["N", 0.7328, 0.1449, 0.4265], ["N", 0.4293, 0.8296, 0.6034], ["O", 0.35, 0.6106, 0.7242], ["Zn", 0.9676, 0.1464, 0.155], ["O", 0.8522, 0.398, 0.6966], ["O", 0.8582, 0.5188, 0.2724], ["Zn", 0.5233, 0.084, 0.0989], ["Zn", 0.3061, 0.715, 0.8248], ["Zn", 0.1105, 0.3682, 0.0479], ["Zn", 0.1661, 0.6105, 0.4571], ["Zn", 0.6867, 0.051, 0.8948], ["Zn", 0.8958, 0.0659, 0.7394], ["Zn", 0.5878, 0.514, 0.7915], ["Zn", 0.5612, 0.2509, 0.8984], ["O", 0.2124, 0.4646, 0.5319], ["N", 0.1426, 0.4939, 0.1263], ["O", 0.0287, 0.8926, 0.9696], ["O", 0.4537, 0.1744, 0.9752], ["Zn", 0.9023, 0.8888, 0.3083], ["O", 0.6404, 0.1583, 0.8069], ["Zn", 0.3012, 0.4328, 0.4052], ["Zn", 0.7155, 0.4042, 0.9482], ["O", 0.9854, 0.67, 0.105], ["O", 0.9368, 0.0406, 0.2701], ["N", 0.2386, 0.0327, 0.9878], ["Zn", 0.3554, 0.1691, 0.688], ["Zn", 0.7554, 0.0724, 0.563], ["O", 0.4317, 0.0124, 0.7905], ["Zn", 0.569, 0.8812, 0.5758], ["Zn", 0.7181, 0.5889, 0.053], ["N", 0.6483, 0.7152, 0.0748], ["O", 0.1103, 0.9857, 0.4432], ["Zn", 0.1081, 0.7971, 0.8781], ["Zn", 0.023, 0.0812, 0.5282], ["O", 0.3072, 0.802, 0.1596], ["O", 0.2586, 0.2043, 0.7988], ["N", 0.0657, 0.2187, 0.5827], ["O", 0.6793, 0.3779, 0.296], ["Zn", 0.0744, 0.8309, 0.4535], ["Zn", 0.9788, 0.8264, 0.1051], ["O", 0.0394, 0.8409, 0.2483], ["O", 0.2323, 0.8415, 0.7711], ["Zn", 0.7895, 0.2107, 0.0376], ["O", 0.3071, 0.2339, 0.1776], ["O", 0.0503, 0.3333, 0.9084], ["Zn", 0.5424, 0.663, 0.1822], ["Zn", 0.4387, 0.8628, 0.2408], ["O", 0.8271, 0.8738, 0.0857], ["N", 0.8059, 0.7604, 0.6908], ["Zn", 0.9733, 0.2044, 0.9096], ["Zn", 0.7227, 0.8807, 0.7478], ["Zn", 0.3507, 0.7175, 0.0362], ["Zn", 0.1291, 0.4869, 0.2752], ["Zn", 0.2048, 0.3395, 0.851], ["N", 0.6602, 0.9785, 0.64], ["Zn", 0.7218, 0.7932, 0.191], ["O", 0.9153, 0.002, 0.5989], ["Zn", 0.1741, 0.2335, 0.2677], ["Zn", 0.9504, 0.6511, 0.2575], ["O", 0.4113, 0.9901, 0.1637], ["Zn", 0.0936, 0.9783, 0.2834], ["Zn", 0.8175, 0.3898, 0.203], ["Zn", 0.4607, 0.691, 0.6576], ["Zn", 0.2411, 0.0506, 0.4854], ["Zn", 0.6087, 0.2991, 0.1742], ["Zn", 0.5621, 0.0848, 0.6892], ["O", 0.9061, 0.113, 0.0148], ["O", 0.0344, 0.0966, 0.811], ["O", 0.3997, 0.763, 0.3619], ["O", 0.631, 0.8283, 0.8649], ["Zn", 0.7, 0.678, 0.6212], ["Zn", 0.7494, 0.2716, 0.7614], ["Zn", 0.6839, 0.8613, 0.0118], ["N", 0.5294, 0.1714, 0.2314], ["O", 0.9222, 0.8292, 0.4565], ["Zn", 0.7373, 0.3009, 0.4292], ["O", 0.8402, 0.2394, 0.1908], ["Zn", 0.9239, 0.4906, 0.4165], ["Zn", 0.4312, 0.2157, 0.4799], ["O", 0.4747, 0.3778, 0.1299], ["O", 0.6093, 0.3613, 0.7812], ["Zn", 0.199, 0.1362, 0.0889], ["Zn", 0.1325, 0.3305, 0.51], ["O", 0.6429, 0.3936, 0.5247], ["O", 0.4325, 0.7592, 0.9096], ["Zn", 0.9066, 0.6862, 0.7688]]}, "structure_after_r2scan": {"lattice_angstrom": [[12.657, 0.086, -0.136], [0.086, 12.567, 0.347], [-0.136, 0.347, 12.622]], "sites_fractional": [["N", 0.4061, 0.5948, 0.1256], ["O", 0.2583, 0.5593, 0.3354], ["Zn", 0.3416, 0.096, 0.8948], ["O", 0.6581, 0.2767, 0.0229], ["Zn", 0.1513, 0.7609, 0.6585], ["O", 0.27, 0.3836, 0.9819], ["O", 0.0404, 0.5712, 0.368], ["O", 0.2104, 0.7042, 0.9569], ["Zn", 0.3375, 0.6605, 0.2565], ["O", 0.4355, 0.3495, 0.3884], ["Zn", 0.4306, 0.2883, 0.2504], ["Zn", 0.2796, 0.9284, 0.0886], ["O", 0.8146, 0.4661, 0.0593], ["Zn", 0.7759, 0.4602, 0.5743], ["O", 0.5777, 0.8016, 0.2548], ["Zn", 0.2644, 0.5172, 0.6625], ["Zn", 0.3279, 0.7886, 0.4921], ["O", 0.5745, 0.6039, 0.6671], ["O", 0.17, 0.3464, 0.36], ["O", 0.1928, 0.0775, 0.2466], ["Zn", 0.339, 0.9309, 0.6931], ["Zn", 0.5025, 0.5033, 0.046], ["Zn", 0.5532, 0.7261, 0.3955], ["Zn", 0.8879, 0.9672, 0.9745], ["O", 0.5824, 0.5836, 0.3294], ["Zn", 0.5753, 0.6905, 0.9299], ["O", 0.9437, 0.5575, 0.8755], ["Zn", 0.6207, 0.1295, 0.3344], ["Zn", 0.7302, 0.5636, 0.3366], ["N", 0.1862, 0.741, 0.5152], ["N", 0.479, 0.2098, 0.6203], ["Zn", 0.9245, 0.2844, 0.6064], ["Zn", 0.0911, 0.5791, 0.8015], ["N", 0.6076, 0.5312, 0.94], ["Zn", 0.9364, 0.5531, 0.0272], ["Zn", 0.5664, 0.3287, 0.6352], ["O", 0.1611, 0.4627, 0.7567], ["Zn", 0.1303, 0.6338, 0.0615], ["Zn", 0.2938, 0.4906, 0.094], ["Zn", 0.3745, 0.2853, 0.0388], ["O", 0.5941, 0.9818, 0.0016], ["O", 0.8685, 0.3617, 0.4737], ["O", 0.8011, 0.5828, 0.4784], ["Zn", 0.5646, 0.4354, 0.3825], ["N", 0.0501, 0.7206, 0.7611], ["Zn", 0.1089, 0.017, 0.9174], ["O", 0.8275, 0.7493, 0.2948], ["Zn", 0.8848, 0.8581, 0.6081], ["Zn", 0.8341, 0.1365, 0.3177], ["O", 0.8096, 0.9814, 0.8423], ["Zn", 0.799, 0.7381, 0.4512], ["Zn", 0.9281, 0.4139, 0.8278], ["Zn", 0.5, 0.9064, 0.8834], ["Zn", 0.3599, 0.0908, 0.2595], ["Zn", 0.1384, 0.1556, 0.7065], ["O", 0.8287, 0.3046, 0.896], ["O", 0.3503, 0.1129, 0.4079], ["O", 0.6526, 0.7716, 0.4975], ["O", 0.8171, 0.1844, 0.6629], ["O", 0.2557, 0.0629, 0.6372], ["O", 0.0887, 0.2373, 0.1295], ["N", 0.7346, 0.1421, 0.4254], ["N", 0.4241, 0.84, 0.5982], ["O", 0.3523, 0.6115, 0.7304], ["Zn", 0.971, 0.1479, 0.1566], ["O", 0.8537, 0.3985, 0.694], ["O", 0.8544, 0.5191, 0.2696], ["Zn", 0.518, 0.0767, 0.0948], ["Zn", 0.3107, 0.7176, 0.8272], ["Zn", 0.1116, 0.3704, 0.0436], ["Zn", 0.1696, 0.6069, 0.4523], ["Zn", 0.6813, 0.0429, 0.8938], ["Zn", 0.8938, 0.0664, 0.7412], ["Zn", 0.5775, 0.5165, 0.7915], ["Zn", 0.5604, 0.2509, 0.8952], ["O", 0.2245, 0.457, 0.5333], ["N", 0.1399, 0.4927, 0.1236], ["O", 0.0292, 0.8923, 0.969], ["O", 0.4503, 0.1771, 0.9712], ["Zn", 0.9027, 0.8882, 0.3071], ["O", 0.6404, 0.1602, 0.8081], ["Zn", 0.3061, 0.4263, 0.405], ["Zn", 0.7138, 0.407, 0.9455], ["O", 0.9848, 0.6705, 0.1063], ["O", 0.938, 0.0409, 0.2728], ["N", 0.2358, 0.0384, 0.9905], ["Zn", 0.3528, 0.1747, 0.6878], ["Zn", 0.7542, 0.0737, 0.5669], ["O", 0.4292, 0.0156, 0.7944], ["Zn", 0.5644, 0.8888, 0.5735], ["Zn", 0.7236, 0.5843, 0.0546], ["N", 0.6527, 0.7082, 0.0791], ["O", 0.111, 0.984, 0.4505], ["Zn", 0.1076, 0.8037, 0.8724], ["Zn", 0.0249, 0.0801, 0.5309], ["O", 0.3047, 0.7962, 0.16], ["O", 0.2562, 0.21, 0.7963], ["N", 0.0619, 0.2185, 0.5814], ["O", 0.6752, 0.3695, 0.287], ["Zn", 0.0722, 0.8275, 0.4596], ["Zn", 0.9816, 0.827, 0.107], ["O", 0.0397, 0.8434, 0.2501], ["O", 0.233, 0.8425, 0.7663], ["Zn", 0.797, 0.218, 0.0364], ["O", 0.3071, 0.2335, 0.1766], ["O", 0.0514, 0.3353, 0.9053], ["Zn", 0.5429, 0.6595, 0.182], ["Zn", 0.4353, 0.8574, 0.2425], ["O", 0.8253, 0.8773, 0.0883], ["N", 0.8033, 0.7612, 0.6929], ["Zn", 0.9741, 0.2081, 0.908], ["Zn", 0.7211, 0.8805, 0.7479], ["Zn", 0.3505, 0.7185, 0.0376], ["Zn", 0.1291, 0.4845, 0.2735], ["Zn", 0.2025, 0.3435, 0.8479], ["N", 0.6547, 0.9824, 0.6413], ["Zn", 0.7187, 0.789, 0.1947], ["O", 0.9154, 0.0041, 0.604], ["Zn", 0.1768, 0.2343, 0.2679], ["Zn", 0.9474, 0.6504, 0.2576], ["O", 0.4057, 0.9873, 0.1643], ["Zn", 0.094, 0.9783, 0.2899], ["Zn", 0.8143, 0.3894, 0.2069], ["Zn", 0.4547, 0.6989, 0.657], ["Zn", 0.2429, 0.0485, 0.487], ["Zn", 0.6105, 0.2907, 0.1668], ["Zn", 0.5597, 0.0886, 0.6922], ["O", 0.91, 0.1142, 0.0164], ["O", 0.0299, 0.1017, 0.8118], ["O", 0.4016, 0.7537, 0.3648], ["O", 0.6339, 0.8245, 0.8646], ["Zn", 0.6919, 0.6862, 0.6318], ["Zn", 0.7487, 0.2734, 0.7623], ["Zn", 0.6925, 0.8513, 0.0071], ["N", 0.53, 0.1615, 0.2246], ["O", 0.9214, 0.8339, 0.4611], ["Zn", 0.7358, 0.2976, 0.4288], ["O", 0.8432, 0.2402, 0.1897], ["Zn", 0.9252, 0.4881, 0.4156], ["Zn", 0.4329, 0.2086, 0.4791], ["O", 0.4755, 0.3719, 0.1213], ["O", 0.6057, 0.3651, 0.7793], ["Zn", 0.201, 0.137, 0.0934], ["Zn", 0.1364, 0.3299, 0.513], ["O", 0.6442, 0.3926, 0.5196], ["O", 0.4333, 0.7649, 0.9151], ["Zn", 0.9045, 0.6846, 0.776]]}, "run_times": ["r²SCAN and HSE06 on the channel's crystal in our DFT code (8 atoms): 8 s on 16 vCPUs (Intel Xeon).", "melt, quench and vibrations of the glass with PET-MAD, 6 runs (147 atoms): 2,649 to 4,424 s each on 4 vCPUs (AMD EPYC).", "r²SCAN relaxation of the glass in our DFT code, with no result: 371 s on 16 vCPUs (AMD EPYC).", "r²SCAN relaxation of the glass in our DFT code, 5 runs (147 atoms): 238 to 810 s each on 16 vCPUs (AMD EPYC, Intel Xeon).", "levels of the glass in our DFT code, once with HSE06 and twice with dielectric-dependent PBE0, 5 runs (147 atoms): 733 to 990 s each on 16 vCPUs (AMD EPYC).", "melt and quench of the insulator on the channel with PET-MAD, 10 runs (318 atoms): 708 to 2,526 s each on 16 vCPUs (AMD EPYC, Intel Xeon).", "r²SCAN relaxation of the stack in our DFT code, 10 runs (414 atoms): 269 to 983 s each on 16 vCPUs (AMD EPYC, Intel Xeon)."]}